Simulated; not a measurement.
{"step": "AlH(CH3)2Cl* + CoCl* → Al(CH3)2Cl* + CoHCl*", "face": "CoAl(110)", "about": "Part of a network of reactions for the thermal atomic layer deposition of CoAl on itself. The slab was cut from the crystal at rev-vdW-DF2's lattice (a = 2.839 Å), and is 6.2 Å thick, with its lowest 50% of atoms held and Al and Co outermost. It's the face that NiAl and RhAl have lowest in rev-vdW-DF2, and its surface energy is 5% above that of CoAl's own lowest, (210), at the middle of the film's range of chemical potentials. In rev-vdW-DF2's tests of this slab with Cl, CO and an adatom, a finer k-mesh than the energies' moved an energy of adsorption by up to 0.02 eV (0.8%), a wider cell (where the site was the same) by 0.006 eV (0.3%), and more held layers by 0.04 eV (1.9%), where the percentages are of those energies' mean size. The clean slab has no moment in rev-vdW-DF2, but r²SCAN+rVV10 has a magnetic state that is 41 meV an atom lower, which isn't used.", "method": "Plane-wave PAW DFT in our DFT code. rev-vdW-DF2 made the structures and vibrations, from starts that learned potentials proposed, and r²SCAN+rVV10, optB88-vdW and RPBE are single points on those structures. optB88-vdW is close kin to rev-vdW-DF2, so their agreement shows little, and RPBE has no dispersion, so it binds large fragments too weakly. A star marks what is adsorbed. Each fragment is alone in its cell on a clean face, where a film that grows is crowded and rough. Energies are electronic, with no zero-point energy unless they say so. The slab is Al32Co32, with its lowest 32 atoms held, in a cell of 0.91 nm² by 25 Å, with a dipole correction. Its k-mesh is 2×2 shifted for structures and 3×3 shifted for energies, which are extrapolated from a Gaussian smearing of 0.2 eV. Each energy had a search for lower electronic states. rev-vdW-DF2's also tested for a magnet, and the other methods have spin only where it found one. Wavenumbers are with the slab held still, so by the reduced mass the stretch of a bond to one of its atoms is too low, by up to about half where that atom is much the lighter. Reactants and products are each at their lowest found, and apart, from runs that aren't among those timed here. For a metal complex that any cycle doses, a whole silane, H2, O2, O3 and N2O, that is only among the forms in which it lands from the gas. Atoms count as bonded within 1.22 times the sum of their covalent radii plus 0.1 Å, and hollows of different stacking aren't told apart.", "search": "The learned potential PET-MAD began 36 scans and 80 guesses with the bonds half made, and refined the lowest. Another learned potential climbed from 32 copies of the lowest tops. DFT tried 3 of the lowest paths, and a lower one may exist. Moves between sites and conformers are taken to be faster than the step. One calculator jumped between all these structures, which is the likely cause of any warning on its trajectory's energy.", "known_errors": ["Against 15 barriers of small molecules on Ru, Rh, Ir and NiAl, derived from measurements (three are those of functionals that match molecular beams, one of them RPBE), the mean absolute error was 0.41 eV (46% of the mean size) in rev-vdW-DF2, 0.50 (55%) in r²SCAN+rVV10, 0.35 (39%) in optB88-vdW and 0.16 (18%) in RPBE. On average rev-vdW-DF2 put the 7 from the gas 0.56 eV (77%) too low, the 5 splittings on the surface 0.29 eV (31%) too low and the 3 recombinations 0.28 eV (22%) too high. In rev-vdW-DF2, 29 differences between them of over 0.2 eV (0.87 on average) were 58% off, and 86% had the right sign. So rev-vdW-DF2 missed our pass mark (0.2 eV and 25%, with differences under 50% off and 85% right in sign). RPBE met it. Trends between faces are barely tested. No measured case had a halogen, a precursor or a large ligand, or was on Mo or a silicide.", "In all 26 whole reactions that were checked against tabulated enthalpies (of metal halides, carbonyls and RuO₄), all four methods put the way from the gaseous precursor to the film too far uphill, by a mean 1.6 to 1.9 eV a molecule (47% to 57% of the mean size). Their spread doesn't show this error, and how it's shared among the steps is unknown.", "A random 162 steps were searched again on PET-MAD alone, about three times as hard and from another seed. In rev-vdW-DF2 its top was over 0.1 eV lower (about 14% of a typical barrier) in 24, and that much higher in 11. Only 10 of the lower ones were converged saddles that lead to the products, and those were at most 0.5 eV lower.", "As a test of the program alone, VASP made r²SCAN+rVV10 single points on the same structures for 1099 steps of smaller fragments without spin. Its barriers differed from our DFT code's by a mean 0.004 eV (0.6% of their mean size), and by at most 0.03."], "outcome": "On the lowest proposed path DFT couldn't converge this step's saddle, so the barrier is only an estimate, which may be too high or too low. The top is no stationary point: DFT relaxed it with its reacting coordinates held where PET-MAD's path was highest, and with springs on any other bond within the adsorbate that was about to part. Its distances from the slab were held too, as a first relaxation slid away from that point or was otherwise unsound. ", "reaction_energy_eV": {"rev-vdW-DF2": -0.06, "r²SCAN+rVV10": 0.08, "optB88-vdW": -0.03, "RPBE": -0.01, "range": "0.14 eV, of values near zero (0.14 eV without RPBE)", "signs": "differ"}, "in_rev-vdW-DF2": {"apart": {"AlH(CH3)2Cl*": "Al to 2 Al and 1 Co; Cl to 1 Co; H to 1 Co", "CoCl*": "Co to 2 Al and 2 Co", "Al(CH3)2Cl*": "Al to 2 Al and 2 Co; Cl to 1 Co", "CoHCl*": "Co to 2 Al and 2 Co; H to 1 Co"}, "at_the_top": {"bonds_to_the_slab_Å": {"Al1–Co(s)": [2.49], "Al1–Al(s)": [2.94, 3.15], "Cl10–Co(s)": [2.3], "Cl10–Al(s)": [2.83], "H11–Co(s)": [1.53], "Co12–Al(s)": [2.23, 2.27], "Co12–Co(s)": [2.36, 2.74], "Cl13–Co(s)": [2.37, 2.46], "Cl13–Al(s)": [2.71]}, "own_bonds_Å": {"Al1–C2": 1.97, "Al1–C6": 1.99, "Al1–Cl10": 2.54, "Al1–H11": 1.96, "Co12–Cl13": 2.33}, "bader_charge_e": -1.56, "bader_charges_e": {"Al1": 2.17, "C2": -0.69, "C6": -0.7, "Co12": -0.51, "Cl13": -0.55}, "work_function_eV": {"clean": 5.0, "with_it": 4.86}, "d_band_centre_of_the_bonded_atoms_when_clean_eV": -0.72, "moment_of_the_cell_μB": 2.59, "largest_move_of_a_slab_atom_Å": 0.25, "wavenumbers_cm-1": "27i 55 69 76 90 103 115 120 140 147 156 175 186 189 211 213 222 234 428 551 568 592 644 653 685 807 1164 1170 1374 1378 1389 1395 1760 2858 2898 2939 2971 2986 3017", "structure_Å": "Al1 0.00 0.00 2.28; C2 0.64 1.41 3.49; H3 0.77 1.01 4.51; H4 1.59 1.86 3.18; H5 -0.10 2.23 3.57; C6 -1.16 -1.41 3.06; H7 -0.57 -2.22 3.52; H8 -1.78 -0.95 3.86; H9 -1.87 -1.88 2.36; Cl10 2.25 -1.14 2.04; H11 -1.16 1.11 1.15; Co12 -0.61 4.39 1.48; Cl13 1.69 4.38 1.87; Al(s) 0.39 -1.68 -0.11; Al(s) 1.99 0.76 -0.04; Co(s) -0.44 0.61 -0.10; Co(s) 2.87 -1.58 -0.14; Al(s) 0.35 5.45 -0.23; Al(s) -1.29 2.91 -0.10; Co(s) -2.09 5.26 -0.14; Co(s) 1.23 3.11 -0.08; Co(s) 2.82 5.28 -0.12"}}, "doubts": ["Some of these results are doubtful; see the notes after them."], "notes_on_the_results": {"doubts": ["CoCl* has a moment, but r²SCAN+rVV10 would make the whole slab a magnet. So that method ran without spin, and its energy includes rev-vdW-DF2's change with spin, of -0.49 eV.", "CoCl* had the program's warning on its electronic state: lower energy magnetic state.", "CoHCl* has a moment, but r²SCAN+rVV10 would make the whole slab a magnet. So that method ran without spin, and its energy includes rev-vdW-DF2's change with spin, of -0.54 eV.", "CoHCl* had the program's warning on its electronic state: unconfirmed state.", "The top has a moment, but r²SCAN+rVV10 would make the whole slab a magnet. So that method ran without spin, and its energy includes rev-vdW-DF2's change with spin, of -0.35 eV."]}, "run_times": ["a search for a fragment's poses with the learned potential PET-MAD (75 atoms): 575 s on 16 vCPUs (AMD EPYC).", "a search for a step's saddles with the learned potential PET-MAD (77 atoms): 2,554 s on 16 vCPUs (AMD EPYC).", "rev-vdW-DF2 search for a saddle and its ends in our DFT code, with the learned potential PET-MAD choosing the steps (77 atoms): 5,227 s on 16 vCPUs (Intel Xeon).", "rev-vdW-DF2 relaxation of a slab in our DFT code (64 atoms): 17 s on 16 vCPUs (AMD EPYC).", "rev-vdW-DF2 single point on a slab in our DFT code, with a search for lower electronic states, 4 runs (64 to 77 atoms): 11 to 397 s each on 16 vCPUs (AMD EPYC, Intel Xeon).", "r²SCAN+rVV10 single point on a slab in our DFT code, with a search for lower electronic states, 2 runs (64 to 77 atoms): 66 to 145 s each on 16 vCPUs (AMD EPYC).", "optB88-vdW single point on a slab in our DFT code, with a search for lower electronic states, 2 runs (64 to 77 atoms): 23 to 395 s each on 16 vCPUs (AMD EPYC).", "RPBE single point on a slab in our DFT code, with a search for lower electronic states, 2 runs (64 to 77 atoms): 18 to 675 s each on 16 vCPUs (AMD EPYC, Intel Xeon).", "searches for saddles and their ends with a learned potential, and not DFT (77 atoms): 35 s on one shared H100.", "rev-vdW-DF2 relaxation of a held top in our DFT code, with the learned potential PET-MAD choosing the steps (77 atoms): 218 s on 16 vCPUs (Intel Xeon).", "rev-vdW-DF2 force constants of an adsorbate by finite differences in our DFT code, 3 runs (77 atoms): 779 to 1,201 s each on 16 vCPUs (Intel Xeon)."]}